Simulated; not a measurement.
{"formula": "SnGeTe2", "space_group": "R3m", "property": "infrared spectrum", "method": {"name": "r²SCAN+rVV10, from the harmonic vibrations at Γ and the Born charges, with the response to a field in r²SCAN", "program": "dft", "known_error": "In our tests of r²SCAN on 200 measured infrared and Raman lines of 41 crystals, half of the frequencies were within 1.6% and nine in ten within 7%, soft ones worst, but no intensity was compared with a measurement."}, "notes": ["By symmetry, the optical modes are 3A1 + 3E, seen in both Raman and infrared spectra.", "Only a few kinds of bond are examined in naming a mode's motion, so it may also stretch others.", "The lines are at their harmonic, transverse frequencies. Stability away from Γ wasn't calculated. Intensities are areas, averaged over directions and for a mole of the formula as it's written. A relative one has the largest as 100. Brackets give the direction of the field that is absorbed. Only the main shares of the kinetic energy are given.", "The remaining notes are on the crystal's structure and ground state.", "With spin–orbit coupling a gap in r²SCAN+rVV10 is usually too narrow, so it needn't be nearer the real one than the gap without."], "caution": "Some of these results are doubtful; see the notes after them.", "values": {"infrared_active_lines": 6, "strongest_line_cm-1": null}, "structure": {"cell": {"a": 4.184, "c": 24.708}, "sites": [["Sn", "3a", 0, 0, 0], ["Ge", "3a", 0, 0, 0.1752], ["Te", "3a", 0, 0, 0.5974], ["Te", "3a", 0, 0, 0.7841]], "relaxed_in": "r²SCAN+rVV10", "starting_structure": "a calculated one from the Alexandria database"}, "ground_state": {"method": "r²SCAN+rVV10", "program": "dft", "energy_above_hull_meV_per_atom": 63, "magnetic_order": "none"}, "notes_on_the_results": {"notes": ["In r²SCAN+rVV10 the gap is only 0.13 eV, under the 0.3 eV that we ask of an infrared spectrum. So the spectrum's numbers are only as calculated, and none but the number of lines counts as a value.", "The Born charges, as means over directions and each element's atoms, are 2.83 for Sn, 2.83 for Ge and −2.83 for Te. A line's dipole needn't follow from the mean Born charges, since their principal values run from 1.07 to 3.70 for Ge and from −3.50 to −2.18 for Te.", "Spin–orbit coupling closes the gap in r²SCAN+rVV10, so these values, which leave it out, may be far off.", "The remaining notes are on the crystal's structure and ground state.", "Another structure of this formula, one from Alexandria in space group R-3m, lies 27 meV per atom below the crystal.", "In r²SCAN+rVV10, a gap as narrow as this crystal's is often half the real one, or less."]}, "run_times": {"this_property": ["r²SCAN+rVV10 finite-difference Γ-point phonons with their ground state (4 atoms, 242 k-points): 21 s on 16 vCPUs (AMD EPYC).", "r²SCAN DFPT permittivity and Born charges with their ground state (4 atoms, 242 k-points, 1,024-point k-mesh for the density and further k-points of its own for the field's response): 1.8 min on 4 vCPUs (AMD EPYC).", "Together these used 13 vCPU-minutes."]}}